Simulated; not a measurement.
{"formula": "GdIr2", "space_group": "Fd-3m", "property": "relaxed structure and ground state", "method": {"name": "vdW-DF2", "program": "VASP 6.6.1", "in_general": "The crystal is relaxed with density functional theory in VASP, a plane-wave PAW code, using vdW-DF2, a nonlocal van der Waals functional, with spin. DFT starts from a learned potential's guess (PET-MAD or PET-OMat) where that lies near the starting structure, and from the starting structure too where the guess goes far. A few collinear magnetic orders are tried wherever a moment survives, and the relaxation keeps the starting symmetry unless such an order lowers it. All this is at 0 K, for perfectly ordered crystals, without zero-point energy, spin–orbit coupling or a Hubbard U. VASP gives the energies, forces and stresses, and our own optimiser moves the atoms and the cell, with the stress corrected for the finite cutoff."}, "caution": "Some of these results are doubtful; see the notes after them.", "structure": {"origin_choice": 2, "cell": {"a": 7.819}, "sites": [["Gd", "8a", 0.125, 0.125, 0.125], ["Ir", "16d", 0.5, 0.5, 0.5]], "relaxed_in": "vdW-DF2", "starting_structure": "a measured one from the Crystallography Open Database", "before_relaxation": {"space_group": "Fd-3m", "origin_choice": 2, "cell": {"a": 7.55}, "sites": [["Gd", "8a", 0.125, 0.125, 0.125], ["Ir", "16d", 0.5, 0.5, 0.5]]}}, "values": {"volume_Å3_per_atom": 19.91, "density_g_per_cm3": 15.06, "formation_energy_eV_per_atom": -0.882, "band_gap_eV": 0.0, "magnetic_order": "ferromagnetic", "net_spin_moment_μB_per_formula_unit": 7.01, "largest_atomic_spin_moment_μB": 6.97}, "measured": ["Measured at an unlisted temperature: a = 7.550 Å (Compton and Matthias, Acta Crystallographica 12, 651, 1959; COD 2310173). The relaxed volume is 11.1% larger."], "notes_on_the_results": {"notes": ["Relaxed GdIr₂: space group Fd-3m, 6 atoms in the primitive cell, 19.91 Å³ per atom, 15.06 g/cm³", "Neighbours: Gd has 12 Ir at 3.24 Å and 4 Gd at 3.39 Å. Ir has 6 Ir at 2.76 Å and 6 Gd at 3.24 Å [icosahedron].", "Formation energy: −0.882 eV per atom, from hcp Gd (space group P6_3/mmc, antiferromagnetic in vdW-DF2, unlike the real metal) and fcc Ir (space group Fm-3m).", "Magnetism: undecided, since the lowest states are too close to rank with confidence. One has opposed spins and no net moment, and the results here are for another, which is ferromagnetic, with a net moment of 7.01 μB per formula unit (μ₀M = 1.368 T). The moments within atomic spheres, whose radii are about 0.4 of each atom's shortest bond and so grow with it, are Gd 6.97, Ir −0.03 μB.", "This is the lowest state found from five collinear starts. On the structure relaxed from parallel spins, rougher runs with fewer k-points give the states these energies in meV per Gd, by the share of Gd–Gd pairs that are opposed: parallel, 0; 3/4 at 3.39 Å, +3.8; half at 3.39 Å, +4.6; 1/4 at 3.39 Å, +5.5; all at 3.39 Å, +5.9. With the full k-points, and relaxed only where that promised a gain, the best other state lies 3.9 meV per Gd higher.", "Band gap (vdW-DF2): none, so it is a metal. The density of states at the Fermi level, averaged over about 0.1 eV, is 0.56 per eV per atom. Its spin polarisation is 4%, in favour of the minority spin."]}, "run_times": {"this_calculation": ["VASP, vdW-DF2 single point, 9 runs (spin-polarised): from 95 s (6 atoms, 6×6×6 k-mesh, light settings) to 19 min (12 atoms, 256 k-points) on 16 vCPUs, summing to 58 min.", "The learned potential PET-OMat, finite-difference Hessian to precondition DFT's relaxation (6 atoms): 8 s on 4 vCPUs (AMD EPYC).", "VASP, vdW-DF2 relaxation (6 atoms, 6×6×6 k-mesh, spin-polarised, 4 steps): 6.5 min on 16 vCPUs (AMD EPYC).", "VASP, vdW-DF2 single point with band energies (6 atoms, 8×8×8 k-mesh, bands at 45 k-points, spin-polarised): 3.2 min on 16 vCPUs (Intel Xeon).", "Together these used 18 vCPU-hours."]}}